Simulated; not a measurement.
{"series": "A vacancy of N, in a stack of amorphous SiO₂ between TaN(001) electrodes with 4.0 more O per nm², by its depth", "what_changes": "its depth", "about": "These values are gathered from the members' own records, and the series may have further members that aren't given here. A pair of members is compared in the methods that have both. The methods disagree on it if two put it in opposite orders, each by more than any stated margin, and it's otherwise too close to tell if one is within that margin. Signs are counted likewise. A percentage is null where the mean size is within the margin. Agreement between methods doesn't show that they're right.", "quantities": [{"quantity": "the formation energy at the electrode's Fermi level, with atoms from their elements, in eV", "methods_and_checks": ["Plane-wave PAW DFT, with waves that fade out about a cutoff of 510 eV and end at 561, a shifted 2×2×1 k-mesh and 0.2 eV of Gaussian smearing, extrapolated to none. The meta-GGA r²SCAN relaxed all the atoms, and so did the screened hybrid HSE06 for a defect that was put over 3.5 Å into the oxide. The other values, with the meta-GGA LAK's and the GGA PBEsol's, are single points on r²SCAN's structures. Each functional's last run had a search for lower electronic states, and a free spin unless a note says otherwise. A hybrid gives the oxide the widest gap of these, and is the least suited to the metal. Against 10 measured barriers for electrons, in stacks with stoichiometric interfaces, HSE06 was 1.34 eV off on average (42% of their size), mostly too low. That failed our check, as it did no better between like cases than predicting no change. Against 8 measured barriers for electrons, in stacks with oxidised interfaces, HSE06 was 0.80 eV off on average (25% of their size), mostly too low. That failed our check, as it did no better between like cases than predicting no change. A defect's shift of the barrier had the measured sign in 9 of 9 cases in HSE06, as a median over sites, though 7 of those medians were under 0.1 eV. No formation energy or size of a shift was checked. The members also differ in their sites' own bonding. The cell is neutral, so any charge on the defect comes from the electrodes, whose Fermi level sets it. Every value is for this cell's 8.0 × 10¹³ defects per cm², with no correction to a lone defect. Inside the oxide that density favours smaller charges, lowers a positive defect's levels and raises a negative one's. No value has vibrations or temperature."], "members": [{"member": "4.4 Å inside the electrode from interface 1, where N70 had six Ta", "HSE06": -0.13, "LAK": -0.28, "r²SCAN": 0.31, "PBEsol": 0.92}, {"member": "in the electrode's outer plane at interface 1, where N105 had five Ta", "HSE06": 2.24, "LAK": 2.24, "r²SCAN": 2.47, "PBEsol": 2.51}], "agreement": {"margin": 0.05, "all methods": {"on_each_member's_sign": {"agree": 1, "disagree": 1}, "on_each_pair's_order": {"agree": 1, "disagree": 0}}, "LAK against HSE06": {"on_each_member's_sign": {"agree": 2, "disagree": 0}, "on_each_pair's_order": {"agree": 1, "disagree": 0}, "mean_difference": -0.075, "mean_absolute_difference_as_percent_of_the_mean_size": 6.3, "mean_absolute_difference_in_changes_between_members_as_percent_of_their_mean_size": 6.3}, "r²SCAN against HSE06": {"on_each_member's_sign": {"agree": 1, "disagree": 1}, "on_each_pair's_order": {"agree": 1, "disagree": 0}, "mean_difference": 0.335, "mean_absolute_difference_as_percent_of_the_mean_size": 28.3, "mean_absolute_difference_in_changes_between_members_as_percent_of_their_mean_size": 8.9}, "PBEsol against HSE06": {"on_each_member's_sign": {"agree": 1, "disagree": 1}, "on_each_pair's_order": {"agree": 1, "disagree": 0}, "mean_difference": 0.66, "mean_absolute_difference_as_percent_of_the_mean_size": 55.7, "mean_absolute_difference_in_changes_between_members_as_percent_of_their_mean_size": 32.9}}}, {"quantity": "the shift of the electron barrier at the nearer interface, in eV", "methods_and_checks": ["Plane-wave PAW DFT, with waves that fade out about a cutoff of 510 eV and end at 561, a shifted 2×2×1 k-mesh and 0.2 eV of Gaussian smearing, extrapolated to none. The meta-GGA r²SCAN relaxed all the atoms, and so did the screened hybrid HSE06 for a defect that was put over 3.5 Å into the oxide. The other values, with the meta-GGA LAK's and the GGA PBEsol's, are single points on r²SCAN's structures. Each functional's last run had a search for lower electronic states, and a free spin unless a note says otherwise. A hybrid gives the oxide the widest gap of these, and is the least suited to the metal. Against 10 measured barriers for electrons, in stacks with stoichiometric interfaces, HSE06 was 1.34 eV off on average (42% of their size), mostly too low. That failed our check, as it did no better between like cases than predicting no change. Against 8 measured barriers for electrons, in stacks with oxidised interfaces, HSE06 was 0.80 eV off on average (25% of their size), mostly too low. That failed our check, as it did no better between like cases than predicting no change. A defect's shift of the barrier had the measured sign in 9 of 9 cases in HSE06, as a median over sites, though 7 of those medians were under 0.1 eV. No formation energy or size of a shift was checked. The members also differ in their sites' own bonding. The cell is neutral, so any charge on the defect comes from the electrodes, whose Fermi level sets it. Every value is for this cell's 8.0 × 10¹³ defects per cm², with no correction to a lone defect. Inside the oxide that density favours smaller charges, lowers a positive defect's levels and raises a negative one's. No value has vibrations or temperature."], "members": [{"member": "4.4 Å inside the electrode from interface 1, where N70 had six Ta", "HSE06": -0.17, "LAK": -0.16, "r²SCAN": -0.15, "PBEsol": -0.14}, {"member": "in the electrode's outer plane at interface 1, where N105 had five Ta", "HSE06": -0.04, "LAK": -0.02, "r²SCAN": -0.02, "PBEsol": -0.01}], "agreement": {"margin": 0.02, "all methods": {"on_each_member's_sign": {"agree": 1, "disagree": 0, "too_close_to_tell": 1}, "on_each_pair's_order": {"agree": 1, "disagree": 0}}, "LAK against HSE06": {"on_each_member's_sign": {"agree": 1, "disagree": 0, "too_close_to_tell": 1}, "on_each_pair's_order": {"agree": 1, "disagree": 0}, "mean_difference": 0.015, "mean_absolute_difference_as_percent_of_the_mean_size": 14.3, "mean_absolute_difference_in_changes_between_members_as_percent_of_their_mean_size": 7.7}, "r²SCAN against HSE06": {"on_each_member's_sign": {"agree": 1, "disagree": 0, "too_close_to_tell": 1}, "on_each_pair's_order": {"agree": 1, "disagree": 0}, "mean_difference": 0.02, "mean_absolute_difference_as_percent_of_the_mean_size": 19.0, "mean_absolute_difference_in_changes_between_members_as_percent_of_their_mean_size": 0.0}, "PBEsol against HSE06": {"on_each_member's_sign": {"agree": 1, "disagree": 0, "too_close_to_tell": 1}, "on_each_pair's_order": {"agree": 1, "disagree": 0}, "mean_difference": 0.03, "mean_absolute_difference_as_percent_of_the_mean_size": 28.6, "mean_absolute_difference_in_changes_between_members_as_percent_of_their_mean_size": 0.0}}}]}